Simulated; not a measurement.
{"material": "amorphous SiO₂/largely crystalline HfO₂ with an oxide layer of 50% In and 50% Sc", "family": "dipole layers between amorphous silica and largely crystalline hafnia", "design": {"dopant": "In", "codopant": "Sc", "share": 50}, "added_cations_1e14_per_cm2": {"In": 3.63, "Sc": 3.63}, "method": "Learned potentials made this structure. NEP89 quenched the two films, and PET-MAD relaxed them, and then, with every mass set to 25 u, melted the middle of the stack at 5000 K, held it at 3200 K for 4.5 ps, cooled it to 1400 K in 9 ps and then to 100 K, and relaxed it. r²SCAN at 500 eV (PAW, Γ point, dipole correction) then relaxed it for up to 12 steps, towards 0.12 eV/Å. Atoms tagged 0 stayed where the potentials put them, and those tagged 2 moved as one body. The undoped stacks' and crystalline oxides' values were calculated beforehand in the DFT code, with the same PAW files. A threshold shift is the vacuum step of a blank, which is the same stack with a layer of HfO₂, less this stack's.", "check_against_measurements": "This method missed its check: for six elements, differences between mean shifts were 0.32 V off, where 0.25 was allowed and predicting no change gives 0.44. That supports a large change's direction, and not its size. The other quantities are unchecked. No measured shift was compared for In. Measured with Sc alone, in other stacks: −0.05 V for a whole film of its oxide, with fixed charge taken out (Adachi et al., ECS Transactions 11(4), 157, 2007).", "limits": "There is no silicon channel, gate metal or fixed charge, and the layer was put at the interface by hand. The potentials have no explicit long-range electrostatics. PET-MAD's energies favour large dipoles more than r²SCAN's do, so it probably exaggerates differences between layers. The slab's free faces can set its gap. The melt's height is fixed by an assumed volume for each oxide, which the added thickness mostly repeats.", "note": "This is one small glass. Its step scatters from glass to glass by 0.6 to 1.2 V, depending on the layer, so only the mean of many is a prediction. A state's shares are as the DFT code divides it among the atoms, and another division would give other shares.", "zero_of_the_shifts": "The blank only adds HfO₂ to HfO₂, which should shift nothing, yet its vacuum step lies 0.26 ± 0.05 V from that of the stack with no layer, for an unknown cause. So the zero of these shifts is unsure by about that much, and those from the blank were mostly more negative than the measured ones. This layer's mean shift is negative from the blank and positive from the stack with no layer, so the calculation doesn't show which way it moves a threshold.", "threshold_shift_of_all_cells_V": {"mean": -0.08, "standard_error": 0.066, "cells": 127, "mean_from_the_stack_with_no_layer": 0.192}, "r2SCAN": {"vacuum_step_hafnia_less_silica_eV": -0.413, "slab_gap_eV": 2.889, "highest_filled_state_shares": {"Si": 0.0, "O": 0.95, "Hf": 0.04, "Sc": 0.0, "In": 0.01}, "lowest_empty_state_shares": {"Si": 0.06, "O": 0.54, "Hf": 0.0, "Sc": 0.04, "In": 0.36}, "threshold_shift_V": -1.382, "largest_force_left_eV_per_angstrom": 0.098, "dopants": {"In": {"effective_coordination_number": 4.26, "oxygen_bond_angstrom": 2.112, "share_of_its_oxygens_on_Si": 0.33, "share_of_its_oxygens_on_Hf": 0.72}, "Sc": {"effective_coordination_number": 4.85, "oxygen_bond_angstrom": 2.087, "share_of_its_oxygens_on_Si": 0.47, "share_of_its_oxygens_on_Hf": 0.68}}, "Si_O_Si_bridges": 41, "oxygens_on_one_Si": 15, "O_O_bonds": 0}, "structure_from_the_learned_potentials": {"cell_angstrom": [10.5, 10.5, 29.0], "elements": "Si O O Si O O Si O O O O O O O O O O O Si Si O Si O O O O Si Si O O Si O O Si Si O Si O Si Si O O O O Si Si O O O O O O O Si Si O O O Si Si Si O O Si O O O Si O O O Si O O O O Hf O O O O Hf O O O O Hf O O O O O O Hf O Hf O O Hf O O O O Hf Hf Hf Hf Hf O Hf Hf Hf Hf O Hf Hf Hf O Hf O O O O Hf O Hf O O O O O O O O O O Hf O O Hf O Hf O O O Sc O In O In O O Sc O O Sc O In O Sc O O In O", "tags": "00100110100011011001000010011011101100100111100001101101110010010111010111121121111211222212122221221222112121112122112211122111221212221122211211111111111111111111", "positions_angstrom": [[9.808, 4.388, 6.242], [6.827, 3.411, 8.036], [9.806, 6.672, 12.254], [0.954, 9.727, 6.69], [6.502, 7.398, 5.694], [4.857, 6.7, 10.195], [2.902, 4.406, 9.294], [2.878, 5.903, 8.598], [8.796, 7.976, 9.905], [0.759, 0.532, 5.704], [5.803, 4.938, 6.246], [9.678, 7.114, 7.698], [4.628, 5.374, 12.542], [3.376, 0.817, 14.475], [9.866, 4.404, 7.857], [3.158, 8.448, 9.419], [8.5, 1.831, 12.052], [4.779, 7.23, 7.531], [6.358, 0.833, 6.678], [8.253, 3.251, 11.266], [8.28, 4.0, 5.848], [10.03, 7.358, 6.134], [0.396, 3.266, 5.75], [7.738, 0.859, 7.576], [6.741, 3.543, 10.598], [0.888, 8.255, 6.008], [6.811, 3.658, 6.44], [9.649, 9.261, 10.515], [3.061, 10.07, 11.683], [4.859, 0.7, 7.394], [0.018, 4.214, 9.296], [6.851, 6.646, 12.09], [2.68, 3.79, 13.5], [3.263, 0.778, 7.828], [5.822, 3.078, 9.286], [3.015, 4.169, 10.908], [3.914, 7.117, 8.874], [10.159, 9.804, 7.712], [3.556, 2.486, 14.328], [6.037, 6.415, 6.889], [4.265, 3.652, 8.855], [0.325, 4.242, 12.52], [5.492, 1.571, 9.755], [1.516, 3.626, 8.974], [5.288, 6.787, 11.806], [0.844, 1.93, 6.554], [7.196, 6.24, 8.048], [6.655, 10.052, 5.697], [10.175, 5.834, 5.568], [8.905, 0.129, 14.19], [0.361, 5.542, 10.172], [2.39, 1.992, 7.118], [0.812, 9.287, 10.306], [9.389, 9.147, 13.725], [7.415, 8.677, 6.091], [9.377, 9.312, 12.095], [9.412, 3.382, 10.154], [2.871, 0.598, 9.451], [9.21, 0.554, 8.223], [8.287, 7.394, 8.466], [8.626, 1.64, 13.691], [6.299, 2.237, 5.833], [8.869, 8.301, 5.447], [2.398, 9.614, 10.247], [10.222, 1.77, 7.754], [8.062, 4.259, 12.521], [4.528, 2.358, 12.829], [3.074, 4.89, 12.349], [7.6, 8.695, 7.733], [9.091, 0.14, 9.791], [2.43, 9.941, 7.358], [0.459, 5.677, 11.8], [2.474, 2.617, 18.647], [6.922, 5.054, 14.631], [4.485, 1.183, 17.209], [6.111, 9.149, 23.542], [4.36, 8.605, 19.601], [2.72, 0.29, 19.903], [2.613, 9.151, 23.544], [7.217, 0.001, 17.182], [9.696, 6.112, 19.709], [8.274, 6.147, 13.432], [4.13, 4.802, 17.34], [4.357, 6.746, 21.54], [9.971, 2.517, 18.902], [5.229, 3.142, 19.266], [4.356, 2.748, 23.116], [9.609, 6.71, 23.501], [0.859, 9.47, 21.731], [2.609, 3.896, 23.554], [7.11, 1.987, 14.205], [6.107, 1.455, 23.487], [2.008, 6.129, 12.269], [2.61, 0.086, 22.01], [0.852, 1.5, 21.531], [6.111, 0.086, 22.014], [4.355, 1.495, 21.53], [0.313, 4.073, 16.705], [9.611, 0.09, 22.017], [9.611, 9.153, 23.549], [4.389, 6.829, 18.678], [4.36, 9.468, 21.725], [7.86, 1.499, 21.535], [4.361, 8.002, 23.12], [0.754, 1.101, 19.184], [7.783, 6.617, 19.249], [0.857, 2.748, 23.121], [2.248, 3.874, 17.112], [6.104, 3.897, 23.544], [1.185, 6.837, 19.444], [7.669, 9.824, 19.033], [0.593, 3.997, 14.52], [7.862, 8.002, 23.121], [5.676, 9.92, 15.02], [6.108, 5.336, 22.02], [2.608, 5.337, 22.026], [4.26, 1.492, 19.23], [2.293, 2.755, 15.511], [0.86, 8.004, 23.126], [9.607, 1.457, 23.491], [1.469, 7.188, 17.499], [2.465, 8.164, 20.02], [2.423, 5.287, 19.813], [9.609, 5.34, 22.027], [7.863, 6.748, 21.539], [3.688, 7.059, 16.764], [9.529, 10.372, 19.758], [5.802, 0.113, 19.755], [7.86, 4.222, 21.734], [7.864, 9.471, 21.728], [3.969, 9.015, 17.679], [2.61, 6.709, 23.497], [5.597, 6.912, 16.156], [2.605, 1.455, 23.482], [0.859, 4.223, 21.739], [6.113, 6.706, 23.491], [6.131, 1.297, 16.028], [2.326, 5.66, 15.638], [4.355, 4.219, 21.729], [7.858, 2.75, 23.121], [9.607, 3.899, 23.553], [4.422, 4.914, 19.4], [1.148, 0.341, 17.446], [0.855, 6.751, 21.543], [7.138, 2.879, 16.793], [6.164, 4.758, 16.434], [2.969, 8.476, 15.319], [6.948, 8.546, 16.05], [6.239, 5.474, 19.97], [8.944, 3.61, 17.605], [10.036, 5.721, 14.745], [7.7, 5.314, 17.678], [0.886, 7.119, 15.5], [4.917, 3.09, 15.113], [6.5, 8.237, 19.693], [4.053, 9.371, 13.852], [9.75, 2.571, 14.4], [4.091, 1.317, 11.166], [0.248, 8.667, 14.403], [6.17, 3.661, 13.413], [8.204, 8.09, 14.311], [8.171, 8.158, 17.858], [2.852, 10.398, 16.487], [4.666, 8.036, 12.576]]}, "structure_after_r2SCAN": {"cell_angstrom": [10.5, 10.5, 29.0], "elements": "Si O O Si O O Si O O O O O O O O O O O Si Si O Si O O O O Si Si O O Si O O Si Si O Si O Si Si O O O O Si Si O O O O O O O Si Si O O O Si Si Si O O Si O O O Si O O O Si O O O O Hf O O O O Hf O O O O Hf O O O O O O Hf O Hf O O Hf O O O O Hf Hf Hf Hf Hf O Hf Hf Hf Hf O Hf Hf Hf O Hf O O O O Hf O Hf O O O O O O O O O O Hf O O Hf O Hf O O O Sc O In O In O O Sc O O Sc O In O Sc O O In O", "tags": "00100110100011011001000010011011101100100111100001101101110010010111010111121121111211222212122221221222112121112122112211122111221212221122211211111111111111111111", "positions_angstrom": [[9.808, 4.388, 6.242], [6.827, 3.411, 8.036], [9.743, 6.893, 12.13], [0.954, 9.727, 6.69], [6.502, 7.398, 5.694], [4.845, 6.746, 10.171], [2.899, 4.419, 9.278], [2.878, 5.903, 8.598], [8.784, 8.02, 9.883], [0.759, 0.532, 5.704], [5.803, 4.938, 6.246], [9.678, 7.114, 7.698], [4.535, 5.57, 12.524], [3.179, 1.09, 14.327], [9.866, 4.404, 7.857], [3.125, 8.452, 9.419], [8.434, 1.989, 12.019], [4.779, 7.23, 7.531], [6.358, 0.833, 6.678], [8.209, 3.4, 11.244], [8.28, 4.0, 5.848], [10.03, 7.358, 6.134], [0.396, 3.266, 5.75], [7.738, 0.859, 7.576], [6.682, 3.653, 10.582], [0.888, 8.255, 6.008], [6.811, 3.658, 6.44], [9.61, 9.308, 10.515], [3.006, 10.162, 11.67], [4.859, 0.7, 7.394], [0.008, 4.267, 9.297], [6.793, 6.828, 11.973], [2.53, 4.003, 13.397], [3.263, 0.778, 7.828], [5.814, 3.099, 9.285], [3.012, 4.297, 10.88], [3.914, 7.117, 8.874], [10.159, 9.804, 7.712], [3.39, 2.749, 14.222], [6.037, 6.415, 6.889], [4.265, 3.652, 8.855], [0.222, 4.461, 12.426], [5.504, 1.594, 9.77], [1.499, 3.639, 9.009], [5.228, 6.951, 11.772], [0.844, 1.93, 6.554], [7.196, 6.24, 8.048], [6.655, 10.052, 5.697], [10.175, 5.834, 5.568], [8.682, 0.345, 14.16], [0.3, 5.659, 10.069], [2.39, 1.992, 7.118], [0.783, 9.316, 10.334], [9.203, 9.391, 13.672], [7.415, 8.677, 6.091], [9.221, 9.493, 12.05], [9.374, 3.47, 10.137], [2.871, 0.613, 9.438], [9.21, 0.554, 8.223], [8.287, 7.394, 8.466], [8.483, 1.866, 13.661], [6.299, 2.237, 5.833], [8.869, 8.301, 5.447], [2.373, 9.63, 10.247], [10.222, 1.77, 7.754], [8.005, 4.456, 12.448], [4.402, 2.592, 12.725], [2.987, 5.093, 12.274], [7.6, 8.695, 7.733], [9.08, 0.185, 9.78], [2.43, 9.941, 7.358], [0.376, 5.879, 11.688], [2.207, 2.966, 18.506], [6.77, 5.316, 14.479], [4.232, 1.506, 17.015], [5.814, 9.574, 23.295], [4.044, 8.986, 19.386], [2.472, 0.625, 19.656], [2.316, 9.577, 23.297], [6.986, 0.37, 17.032], [9.404, 6.465, 19.491], [8.192, 6.356, 13.347], [3.864, 5.182, 17.128], [4.06, 7.171, 21.293], [9.728, 2.877, 18.702], [4.956, 3.536, 18.989], [4.059, 3.174, 22.869], [9.312, 7.135, 23.254], [0.562, 9.896, 21.484], [2.312, 4.322, 23.306], [6.959, 2.257, 14.099], [5.81, 1.881, 23.24], [1.938, 6.329, 12.109], [2.312, 0.511, 21.763], [0.554, 1.926, 21.284], [5.814, 0.512, 21.767], [4.058, 1.921, 21.283], [0.09, 4.4, 16.556], [9.313, 0.516, 21.77], [9.314, 9.579, 23.302], [4.11, 7.197, 18.484], [4.063, 9.894, 21.478], [7.562, 1.925, 21.288], [4.064, 8.428, 22.873], [0.484, 1.445, 18.973], [7.498, 6.988, 19.027], [0.56, 3.174, 22.874], [2.011, 4.22, 16.994], [5.807, 4.322, 23.296], [0.884, 7.197, 19.204], [7.393, 10.2, 18.872], [0.46, 4.241, 14.422], [7.565, 8.428, 22.874], [5.497, 10.207, 14.852], [5.81, 5.762, 21.773], [2.311, 5.763, 21.779], [4.001, 1.875, 19.019], [2.135, 3.033, 15.434], [0.563, 8.43, 22.879], [9.31, 1.883, 23.244], [1.278, 7.444, 17.258], [2.152, 8.531, 19.762], [2.122, 5.661, 19.567], [9.312, 5.765, 21.78], [7.566, 7.174, 21.292], [3.472, 7.373, 16.564], [9.267, 10.751, 19.547], [5.539, 0.515, 19.542], [7.563, 4.648, 21.487], [7.566, 9.896, 21.481], [3.702, 9.341, 17.436], [2.312, 7.135, 23.25], [5.381, 7.218, 15.963], [2.308, 1.88, 23.235], [0.561, 4.649, 21.492], [5.815, 7.132, 23.244], [5.908, 1.613, 15.881], [2.078, 5.887, 15.358], [4.058, 4.645, 21.482], [7.56, 3.176, 22.874], [9.31, 4.325, 23.306], [4.144, 5.296, 19.203], [0.873, 0.683, 17.234], [0.558, 7.176, 21.296], [6.893, 3.209, 16.648], [5.91, 5.066, 16.255], [2.751, 8.724, 15.099], [6.741, 8.849, 15.897], [5.954, 5.862, 19.731], [8.692, 3.973, 17.423], [9.859, 5.957, 14.6], [7.452, 5.68, 17.458], [0.712, 7.374, 15.302], [4.746, 3.394, 14.969], [6.193, 8.61, 19.441], [3.905, 9.59, 13.71], [9.611, 2.793, 14.35], [4.042, 1.419, 11.15], [0.09, 8.979, 14.313], [6.041, 3.914, 13.264], [8.047, 8.302, 14.217], [7.944, 8.531, 17.682], [2.576, 10.717, 16.284], [4.599, 8.211, 12.498]]}, "run_times": ["melt and quench of 2 cells with the learned potential PET-MAD, 64 runs (164 atoms): 2,557 to 7,213 s each on 4 vCPUs (AMD EPYC, Intel Xeon).", "r²SCAN relaxation, 128 runs (164 atoms): 101 to 719 s each on 16 vCPUs (AMD EPYC, Intel Xeon).", "HSE06 single point, 4 runs (164 atoms): 594 to 761 s each on 16 vCPUs (AMD EPYC, Intel Xeon)."]}